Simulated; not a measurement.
{"formula": "Rb2SrP2O7", "space_group": "C2/c", "property": "effective masses", "method": {"name": "r²SCAN without spin–orbit coupling or phonons, as the bare bands' conductivity masses, averaged over each edge's carriers at 300 K", "program": "The DFT code and BoltzTraP2 26.3.1", "known_error": "We have no test on bands as narrow as its holes', whose masses depend strongly on the functional, and whose real carriers often hop as small polarons, while in our tests the electrons' masses of 12 semiconductors were 8% off HSE06's."}, "notes": ["A carrier's mass is the harmonic mean over directions.", "The distance to the next band is the least at one k-point, among the states within 0.1 eV of the edge.", "Values are capped at 50 mₑ. A heavier mass is only rough, and the interpolation's noise can make it far too light.", "The remaining notes are on the crystal's structure and ground state.", "The gap in r²SCAN is typically 20 to 30% too narrow, by our tests."], "structure": {"cell": {"a": 10.293, "b": 5.884, "c": 13.477, "beta": 107.02}, "sites": [["Rb", "8f", 0.149, 0.2182, 0.6664], ["Sr", "4c", 0.25, 0.25, 0], ["P", "8f", 0.0268, 0.2743, 0.3648], ["O", "4e", 0, 0.1575, 0.25], ["O", "8f", 0.1007, 0.5023, 0.8643], ["O", "8f", 0.115, 0.3058, 0.1234], ["O", "8f", 0.1103, 0.0943, 0.4357]], "relaxed_in": "r²SCAN", "starting_structure": "a measured one from the Crystallography Open Database"}, "values": {"electron_mass_mₑ": 0.49, "electron_masses_by_direction_mₑ": {"at 14° from the normal to the ab plane": 0.46, "at 14° from a": 0.5, "along b": 0.51}, "electron_density_of_states_mass_mₑ": 0.48, "effective_density_of_conduction_states_at_300_K_per_cm3": 8.4e+18, "conduction_bottom_at": "Γ", "distance_to_the_next_conduction_band_eV": 0.93, "hole_mass_mₑ": 5.9, "hole_masses_by_direction_mₑ": {"at 3° from a": 3.9, "along b": 4.2, "at 3° from the normal to the ab plane": "over 50"}, "hole_density_of_states_mass_mₑ": 6.0, "effective_density_of_valence_states_at_300_K_per_cm3": 3.7e+20, "valence_top_at": "Γ", "distance_to_the_next_valence_band_eV": 0.0}, "ground_state": {"method": "r²SCAN", "program": "dft", "energy_above_hull_meV_per_atom": 0, "magnetic_order": "none"}, "notes_on_the_results": {"notes": ["Holes, whose edge lies at Γ: 3.87 mₑ at 3° from a, 4.22 along b and 61 at 3° from the normal to the ab plane, with a harmonic mean of 5.86. Their density-of-states mass, with all bands and valleys, is 6.00 mₑ. At the edge's own wavevector, the next band lies 0.03 eV lower. Among the states within 0.1 eV of the edge, that vertical distance falls to zero."]}, "run_times": {"this_property": ["r²SCAN single point with band energies, 5 runs (24 atoms, 30 k-points): from 12 s (bands at 43 k-points) to 43 s (bands at 320 k-points) on 16 vCPUs (AMD EPYC), summing to 2.2 min.", "r²SCAN single point with band energies (24 atoms, 30 k-points, bands at 12 k-points): 15 s on 4 vCPUs (AMD EPYC).", "BoltzTraP2, band interpolation and Boltzmann transport (24 atoms, 8 bands, 325 irreducible k-points): 18 s on 4 vCPUs (Intel Xeon).", "Together these used 37 vCPU-minutes."]}}